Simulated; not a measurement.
{"formula": "ScNbSi2O8", "space_group": "I-4m2", "property": "phonon spectrum", "method": {"name": "harmonic phonons by finite displacements in r²SCAN", "program": "The DFT code for the forces and phonopy 4.13 for the interpolation, with our own scripts for the force constants and sums", "known_error": "In our tests of r²SCAN on insulators without moments, the highest optical frequency at Γ, without any longitudinal shift, was typically 1.3% from the measured one (91 crystals) and the entropy at 298 K 1.2% (62), with nine in ten within about 6 and 4%, but one soft polar mode was 30% too low."}, "notes": ["The force constants are from frozen waves at 4 distinct wavevectors, on a superlattice that is at least 10 Å across.", "The LO–TO splitting is from Born charges and ε∞ found by perturbation theory with r²SCAN.", "The optical frequencies at Γ are without the shift of the longitudinal modes.", "The sums over the modes are given whether or not the crystal survives to each temperature, and leave out anharmonicity and thermal expansion.", "An instability between the calculated wavevectors could be missed, as could a weak one to a uniform strain.", "The Debye temperature is that of a Debye spectrum with the same mean frequency, and can lie far from the usual one, which rests on the sound waves.", "The dispersion's lines are in the reciprocal axes of the conventional cell, and run from Γ up to the wave that doubles the primitive cell. A point with * is interpolated, which is least sure for the lowest branches, and can make a real mode imaginary. At ζ = 0 the longitudinal modes have their shift for that direction.", "Wavevectors q are in the reciprocal axes of the conventional cell.", "The remaining notes are on the crystal's structure and ground state.", "In a wide-gap oxide of Ti, V, Nb, Ta, Mo or W, the gap in r²SCAN is typically 0 to 15% below the measured edge of absorption, by our tests."], "values": {"has_imaginary_modes": false, "highest_frequency_cm-1": 1123, "optical_frequencies_at_gamma_cm-1": [137, 209, 209, 232, 232, 237, 264, 265, 288, 288, 327, 378, 378, 380, 380, 405, 418, 420, 429, 429, 548, 548, 563, 595, 635, 859, 859, 932, 932, 943, 946, 982, 1046], "highest_longitudinal_frequency_at_gamma_cm-1": 1116, "frequencies_at_zone_boundary_cm-1": {"q = (0, 0, 1)": [117, 117, 190, 216, 219, 219, 253, 269, 273, 273, 283, 283, 315, 334, 354, 354, 354, 360, 377, 377, 420, 420, 487, 540, 569, 569, 611, 633, 857, 857, 938, 938, 948, 948, 1048, 1082], "q = (1/2, 0, 1/2)": [134, 160, 179, 184, 185, 196, 241, 245, 271, 285, 310, 311, 314, 320, 352, 358, 363, 379, 390, 399, 461, 472, 482, 503, 517, 536, 624, 675, 864, 904, 922, 928, 957, 968, 985, 1106], "q = (1/2, 1/2, 0)": [143, 169, 181, 193, 229, 242, 249, 250, 259, 268, 275, 292, 328, 331, 332, 345, 350, 368, 374, 378, 484, 486, 489, 507, 514, 551, 620, 645, 880, 904, 948, 954, 957, 988, 1024, 1044]}, "dispersion_cm-1": {"(ζ, 0, 0)": {"ζ = 0": [0, 0, 0, 137, 209, 209, 232, 233, 237, 264, 265, 288, 327, 365, 377, 379, 380, 405, 418, 420, 427, 429, 462, 548, 548, 563, 595, 635, 859, 932, 932, 943, 946, 982, 1035, 1046], "ζ = 1/2*": [91, 126, 181, 197, 213, 234, 237, 241, 261, 268, 285, 295, 311, 335, 343, 357, 365, 375, 376, 393, 428, 473, 483, 526, 549, 561, 615, 643, 858, 909, 934, 943, 958, 978, 1028, 1061], "ζ = 1": [117, 117, 190, 216, 219, 219, 253, 269, 273, 273, 283, 283, 315, 334, 354, 354, 354, 360, 377, 377, 420, 420, 487, 540, 569, 569, 611, 633, 857, 857, 938, 938, 948, 948, 1048, 1082]}, "(ζ, ζ, 0)": {"ζ = 0": [0, 0, 0, 137, 209, 209, 232, 233, 237, 264, 265, 288, 327, 365, 377, 379, 380, 405, 418, 420, 427, 429, 462, 548, 548, 563, 595, 635, 859, 932, 932, 943, 946, 982, 1035, 1046], "ζ = 1/4*": [90, 111, 149, 161, 211, 223, 226, 239, 258, 262, 272, 286, 332, 345, 356, 358, 371, 388, 390, 403, 455, 471, 471, 523, 535, 562, 610, 640, 866, 918, 934, 953, 964, 972, 1034, 1045], "ζ = 1/2": [143, 169, 181, 193, 229, 242, 249, 250, 259, 268, 275, 292, 328, 331, 332, 345, 350, 368, 374, 378, 484, 486, 489, 507, 514, 551, 620, 645, 880, 904, 948, 954, 957, 988, 1024, 1044]}, "(0, 0, ζ)": {"ζ = 0": [0, 0, 0, 137, 209, 209, 232, 232, 237, 264, 265, 288, 288, 377, 377, 380, 380, 405, 418, 420, 429, 429, 477, 548, 548, 563, 608, 656, 859, 859, 932, 932, 946, 982, 998, 1116], "ζ = 1/2*": [122, 122, 167, 167, 179, 210, 210, 235, 261, 268, 293, 316, 316, 345, 360, 360, 391, 391, 399, 399, 446, 469, 469, 516, 516, 540, 612, 671, 864, 864, 929, 929, 949, 961, 991, 1122], "ζ = 1": [117, 117, 190, 216, 219, 219, 253, 269, 273, 273, 283, 283, 315, 334, 354, 354, 354, 360, 377, 377, 420, 420, 487, 540, 569, 569, 611, 633, 857, 857, 938, 938, 948, 948, 1048, 1082]}}, "density_of_states": {"bin_width_cm-1": 100, "percent_of_modes": [1, 11, 20, 22, 10, 8, 6, 0, 4, 14, 3, 1]}, "mean_frequency_cm-1": 485, "mean_frequency_by_element_cm-1": {"Sc": 292, "Nb": 260, "Si": 594, "O": 510}, "debye_temperature_of_the_mean_frequency_K": 930, "widest_gap_cm-1": 182, "branch_groups": [{"branches": 26, "range_cm-1": [0, 569], "kinetic_energy_percent": {"O": 65, "Si": 13, "Nb": 11, "Sc": 11}}, {"branches": 2, "range_cm-1": [595, 675], "kinetic_energy_percent": {"O": 64, "Si": 31}}, {"branches": 8, "range_cm-1": [857, 1123], "kinetic_energy_percent": {"O": 73, "Si": 26}}], "zero_point_energy_meV_per_atom": 90.2, "vibrational_free_energy_meV_per_atom": {"50 K": 90, "100 K": 90, "200 K": 84, "298 K": 73, "600 K": 8, "1000 K": -130}, "vibrational_entropy_J_per_K_mol_atoms": {"50 K": 0.3, "100 K": 2.1, "200 K": 7.9, "298 K": 13.6, "600 K": 27.2, "1000 K": 38.9}, "isochoric_heat_capacity_J_per_K_mol_atoms": {"50 K": 1.0, "100 K": 5.0, "200 K": 12.1, "298 K": 16.4, "600 K": 21.8, "1000 K": 23.7}, "isochoric_specific_heat_at_298_K_J_per_g_K": 0.61, "mean_on_site_force_constant_N_per_m": {"Sc": 261, "Nb": 458, "Si": 729, "O": 320}, "rms_displacement_along_one_axis_at_298_K_Å": {"Sc": 0.058, "Nb": 0.049, "Si": 0.053, "O": 0.073}, "rms_displacement_along_one_axis_at_0_K_Å": {"Sc": 0.039, "Nb": 0.029, "Si": 0.038, "O": 0.053}, "rms_displacement_by_axis_at_298_K_Å": {"Sc": {"c": 0.059, "perpendicular to c": 0.057}, "Nb": {"c": 0.047, "perpendicular to c": 0.05}, "Si": {"c": 0.047, "perpendicular to c": 0.056}, "O": {"c": 0.064, "perpendicular to c": 0.077}}}, "structure": {"cell": {"a": 6.491, "c": 5.913}, "sites": [["Sc", "2a", 0, 0, 0], ["Nb", "2c", 0, 0.5, 0.25], ["Si", "2b", 0, 0, 0.5], ["Si", "2d", 0, 0.5, 0.75], ["O", "8i", 0.1924, 0, 0.6754], ["O", "8i", 0.3184, 0, 0.0621]], "relaxed_in": "r²SCAN", "starting_structure": "a calculated one from the Alexandria database"}, "ground_state": {"method": "r²SCAN", "program": "dft", "energy_above_hull_meV_per_atom": 44, "magnetic_order": "none"}, "notes_on_the_results": {"notes": ["The zone's boundary is listed only where a wave doubles the cell. The softest mode there has 40% of its kinetic energy on Nb, 26% on O, 17% on Sc and 17% on Si, and moves the atoms mostly perpendicular to c."]}, "run_times": {"this_property": ["r²SCAN single point (12 atoms, 6×6×6 k-mesh): 11 s on 4 vCPUs (AMD EPYC).", "r²SCAN single point, 54 runs: from 7 s (12 atoms, 6×6×6 k-mesh) to 18 s (24 atoms, 108 k-points) on 16 vCPUs, summing to 12 min.", "r²SCAN DFPT permittivity and Born charges with their ground state (12 atoms, 72 k-points, further k-points of its own for the field's response): 18 s on 4 vCPUs (AMD EPYC).", "phonopy, phonon spectrum and thermal properties from given force constants (12 atoms): 5 s on 4 vCPUs (AMD EPYC).", "phonopy, phonon density of states from given force constants (12 atoms): 3 s on 4 vCPUs (AMD EPYC).", "phonopy, phonon dispersion from given force constants (12 atoms): 2 s on 4 vCPUs (AMD EPYC).", "Together these used 3.2 vCPU-hours."]}}